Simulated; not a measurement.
{"formula": "Mo4Mn3", "space_group": "P6/mmm", "property": "magnetic ground state among collinear orders", "method": {"name": "r²SCAN", "program": "dft", "known_error": "On metals of V to Ni other than oxides and halides in our tests, it told rightly whether a magnet has a net moment or is an antiferromagnet in 82 of 96, made strong magnets' net moments 14% too large on average, and gave moments to 13 of 22 that have no magnetic order. Its competing phases and elements may have used any of our builds. Put on one zero, their energies agreed within 0.13 meV per atom in nine of ten, but about one magnetic run in fifty ended in another state."}, "notes": ["The moments are spins alone, and a site's is that within a sphere whose radius is about 0.4 of its atom's shortest bond.", "A label such as Mo2 counts that element's sites, in the structure's order.", "Plain r²SCAN's moments in the antiferromagnetic metals that we tested were about right where the measured ones are large, but 1 to 2 μB too high where those are about 2 μB or less. Plain r²SCAN also gives moments, small or large, to many metals that have no magnetic order."], "caution": "Some of these results are doubtful; see the notes after them.", "structure": {"cell": {"a": 4.88, "c": 4.861}, "sites": [["Mo", "2c", "1/3", "2/3", 0], ["Mo", "2e", 0, 0, 0.245], ["Mn", "3g", 0.5, 0, 0.5]], "relaxed_in": "r²SCAN", "starting_structure": "a calculated one from the Alexandria database"}, "values": {"magnetic_order": "antiferromagnetic", "kind_of_order_is_decided_in_this_method": true, "net_moment_μB_per_formula_unit": 0.0, "site_moments_μB": {"Mo2": [0.05, -0.05], "Mn": [2.74, -2.74]}, "list_of_orders": [{"order": "spins opposed in 2/3 of the Mn–Mn pairs at 2.41 Å, 2/3 at 4.17 Å, none at 4.81 Å and all at 4.83 Å", "energy_meV_per_magnetic_atom": -85}, {"order": "the ground state's order (spins opposed in 2/3 of the Mn–Mn pairs at 2.41 Å, 1/3 at 4.17 Å, 2/3 at 4.81 Å and all at 4.83 Å)", "energy_meV_per_magnetic_atom": -78}, {"order": "spins opposed in 1/3 of the Mn–Mn pairs at 2.41 Å, 2/3 at 4.17 Å, 2/3 at 4.81 Å and all at 4.83 Å", "energy_meV_per_magnetic_atom": -72}, {"order": "spins opposed in 2/3 of the Mn–Mn pairs at 2.41 Å, 1/3 at 4.17 Å, 2/3 at 4.81 Å and none at 4.83 Å", "energy_meV_per_magnetic_atom": -69}, {"order": "parallel spins (1.8 μB on Mn)", "energy_meV_per_magnetic_atom": 0}]}, "ground_state": {"method": "r²SCAN", "program": "dft", "energy_above_hull_meV_per_atom": 108}, "notes_on_the_results": {"notes": ["By their coarse meshes of k-points, the list's energies can be several meV off.", "Spins are opposed in 2/3 of the Mn–Mn pairs at 2.44 Å.", "This is the lowest state found from 15 collinear starts. The list's distances and energies, per Mn, are from rougher runs with fewer k-points, on the structure relaxed from parallel spins. With the two compared states relaxed and with the full k-points, this state lies 145 meV per Mn below parallel spins. The order that is lowest in the list ends 48 meV per Mn above this one. The list leaves out further states, from −41 up.", "By our own fit to the orders' energies, the Mn–Mn pairs at 2.41 Å favour opposed spins, yet this order has 1/3 of them parallel. So a non-collinear order, which this search leaves out, may be lower.", "In its magnetic order, a distortion strains the crystal by up to 0.4% and shifts atoms by up to 0.08 Å, which is averaged out in the structure that is given."]}}